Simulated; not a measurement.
{"formula": "Ti2CS", "space_group": "P6_3/mmc", "property": "the elastic constants, and the bulk, shear and Young's moduli, in HSE06+D3", "method": {"name": "small strains in HSE06, starting from the crystal as relaxed in HSE06+D3", "program": "dft", "run_in": "HSE06+D3", "as_run": ["The DFT code strained the relaxed crystal in HSE06+D3. Its stresses are corrected for a coarse k-mesh by runs of r²SCAN+rVV10. r²SCAN has next to no gap there, so that correction is rough."], "in_general": "The crystal is relaxed in HSE06, with D3 dispersion if its ground state is in HSE06+D3 or has layers, chains or molecules, and strained slightly along each independent direction, in its magnetic order. Each cell's atoms are relaxed on a coarse k-mesh, and r²SCAN's change of stress on a fine one corrects for that, except in magnetic, correlated or nearly gapless insulators. The moduli are Hill's means at 0 K. The DFT code relaxes the crystal and each strained cell's atoms, and gives the stresses. Our own scripts combine them and fit the constants."}, "caution": "Some of these results are doubtful; see the notes after them.", "structure": {"cell": {"a": 3.13, "c": 11.028}, "sites": [["Ti", "4f", "1/3", "2/3", 0.5998], ["C", "2a", 0, 0, 0], ["S", "2c", "1/3", "2/3", 0.25]], "relaxed_in": "HSE06+D3", "starting_structure": "a measured one from the Crystallography Open Database"}, "values": {"bulk_modulus_in_HSE06+D3_in_GPa": 220, "shear_modulus_in_HSE06+D3_in_GPa": 165, "Young's_modulus_in_HSE06+D3_in_GPa": 396}, "notes_on_the_results": {"notes": ["The DFT code strained the relaxed crystal in HSE06+D3. Its stresses are corrected for a coarse k-mesh by runs of r²SCAN+rVV10. r²SCAN has next to no gap there, so that correction is rough.", "Elastic constants in GPa (atoms relaxed under strains of about 2%, x along a and y in the plane of a and b): C₁₁ = 399, C₁₂ = 121, C₁₃ = 126, C₃₃ = 436, C₄₄ = 208.", "A polycrystal, by Hill's mean: bulk modulus 220 GPa, shear modulus 165 GPa, Young's modulus 396 GPa, Poisson's ratio 0.20.", "With 243 k-points on the coarse mesh in place of 192, the bulk and shear moduli are 220 and 166 GPa, and single strains' stiffnesses move by up to 1%.", "Held at the hybrid's lattice and not its own, and with its atoms relaxed, r²SCAN+rVV10 gives a bulk modulus of 244 GPa and a shear modulus of 166 GPa."], "on_the_method": {"caveats": ["With 243 k-points on the coarse mesh in place of 192, the bulk and shear moduli are 220 and 166 GPa, and single strains' stiffnesses move by up to 1%."]}}, "run_times": {"this_calculation": ["r²SCAN+rVV10 relaxation in a fixed cell for the elastic constants, 5 runs (8 atoms, 2,904 k-points): from 8 s (2 steps) to 78 s (4 steps) on 16 vCPUs, summing to 2.8 min.", "HSE06+D3 relaxation in a fixed cell for the elastic constants, 4 runs (8 atoms, 192 k-points): from 37 s (3 steps) to 2.4 min (4 steps) on 16 vCPUs, summing to 5.9 min.", "r²SCAN+rVV10 single point for the elastic constants, 8 runs (8 atoms): from 3 s (243 k-points) to 12 s (192 k-points) on 4 vCPUs, summing to 52 s.", "r²SCAN+rVV10 single point for the elastic constants, 4 runs (8 atoms, 2,904 k-points): 6 to 15 s each on 16 vCPUs, summing to 42 s.", "HSE06+D3 single point for the elastic constants, 4 runs (8 atoms, 243 k-points): 30 to 91 s each on 16 vCPUs, summing to 3.3 min.", "Together these used 3.4 vCPU-hours."]}}